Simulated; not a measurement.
{"material": "Nb6C5", "space_group": "C2/m (12)", "method": "Plane-wave PAW DFT in our DFT code, on a perfect, fully ordered crystal, which may really be disordered, or stable only at another pressure or temperature. The main method, r²SCAN, relaxed it at 0 K within its space group, and searched its primitive cell for a lower electronic or magnetic state. Its Fermi surface is in r²SCAN, PBEsol, LAK (the meta-GGA of Lebeda, Aschebrock and Kümmel), HSE06 and r²SCAN with spin–orbit coupling, all from that structure and any moments, with no further search. Spin–orbit coupling is left out unless it's named. The interpolated bands were cut into sheets at a row of energies, for a thermal mean at 295 K, and Chambers's formula was summed over the electrons' semiclassical orbits on them, without magnetic breakdown. Except in any section on phonons, the scattering isn't calculated. Every state is assumed to have either the same mean free path λ or the same relaxation time, whose size then cancels from the weak-field Hall coefficient.", "definitions": "The Hall tensor R is that of E = (R B) × J, and is negative for electrons. Its mean is a third of its trace. The Hall density is 1/|eR|, from that mean, and counts the carriers only for a single round pocket. ρλ is the resistivity times an equal path, and its mean is that of the mean conductivity. The Hall mobility is the size of the mean R over the mean resistivity, so in an anisotropic metal it mixes directions. It's left out where the anisotropy is extreme, or puts it above the mobility for every choice of axes. The ballistic conductance is per area of the named plane. x lies along a, y in the plane of a and b, and z at right angles to both.", "tests": "Our tests, as shares of a Hall tensor's largest component (or of 0.5e-10 m³/C, if that is more), for assumed scattering: in the main method, finer meshes and sheets moved about 4,000 metals' tensors at 0 K by a median 0.3%, about one in 100 by over 10%, and the worst by 56%. Our own sum over the triangles stands in for the orbits where the usual sheets failed, where ρλ differs over tenfold between directions, or where the tensors at 0 and 295 K lie very far apart. In PBEsol, VASP with BoltzTraP2 repeated 131 cells of up to 8 atoms within a median 2.5% for equal paths and 5% for equal times, though a tenth were over about 20% off, and the worst 73%. The finer settings moved the mean transverse magnetoresistance at 100 T nm by a median 0.3% of itself and up to 20%, where it's over 0.001%. HSE06's k-mesh is twice as coarse as the others', and neither it nor the phonons' meshes were tested.", "lab_check": "Our Hall coefficients missed their lab check, which was fixed beforehand for equal paths. In 15 nonmagnetic compounds at room temperature, two of them silicides and none an aluminide, the main method's differed from the measured ones by a median 59%, with one sign wrong, and 5 of 14 elements' signs were wrong too. For equal times the compounds' differed by 57%, with no sign wrong. With the phonons' own scattering they differed by 39%, with no sign wrong, in the 14 that gave a value. Most of the measurements are of films or were read off figures, and three doubtful ones were left out. Other studies of three of our worst misses, which we looked for only afterwards, differ from those used by up to tenfold and lie nearer to ours, so these figures may overstate our errors up to twofold.", "series": ["The C–Nb system: Hall coefficients"], "doubts": ["Some of these results are doubtful; see the notes after them."], "with_the_phonons'_scattering": "Its phonons weren't calculated, so its stability is unchecked too.", "Hall_coefficient_at_295_K_for_assumed_scattering_1e-10_m3_C": {"r²SCAN": {"equal_mean_free_paths": {"xx": -2.04, "xz": -0.124, "yy": -2.84, "zx": -0.18, "zz": -3.46, "mean": -2.78}, "equal_relaxation_times": {"xx": -0.954, "xz": -0.11, "yy": -1.74, "zx": -0.196, "zz": -2.61, "mean": -1.77}}, "PBEsol": {"equal_mean_free_paths": {"xx": -1.1, "xz": 0.059, "yy": -2.61, "zx": -0.127, "zz": -3.52, "mean": -2.41}, "equal_relaxation_times": {"xx": -0.247, "xz": 0.065, "yy": -1.71, "zx": -0.14, "zz": -2.69, "mean": -1.55}}, "LAK": {"equal_mean_free_paths": {"xx": -2.45, "xz": -0.203, "yy": -2.94, "zx": -0.209, "zz": -3.46, "mean": -2.95}, "equal_relaxation_times": {"xx": -1.16, "xz": -0.236, "yy": -1.71, "zx": -0.261, "zz": -2.55, "mean": -1.81}}, "HSE06": {"equal_mean_free_paths": {"xx": -2.23, "xz": -0.305, "yy": -3.31, "zx": -0.287, "zz": -3.28, "mean": -2.94}, "equal_relaxation_times": {"xx": -0.903, "xz": -0.284, "yy": -2.02, "zx": -0.31, "zz": -2.5, "mean": -1.81}}, "r²SCAN with spin–orbit coupling": {"equal_mean_free_paths": {"xx": -2.12, "xz": -0.149, "yy": -2.88, "zx": -0.192, "zz": -3.47, "mean": -2.82}, "equal_relaxation_times": {"xx": -0.923, "xz": -0.13, "yy": -1.75, "zx": -0.204, "zz": -2.55, "mean": -1.74}}}, "its_mean_for_equal_paths": {"sign": "All 5 methods with a value have it negative, though they share that assumption.", "range_across_methods_1e-10_m3_C": 0.54, "as_percent_of_their_mean_size": 19.0}, "from_that_mean": {"r²SCAN": {"sign": "as of electrons", "Hall_density_1e22_per_cm3": 2.25, "Hall_density_per_atom": 0.274, "Hall_mobility_for_each_nm_of_path_cm2_V_s": 1.7}, "PBEsol": {"sign": "as of electrons", "Hall_density_1e22_per_cm3": 2.59, "Hall_density_per_atom": 0.316, "Hall_mobility_for_each_nm_of_path_cm2_V_s": 1.49}, "LAK": {"sign": "as of electrons", "Hall_density_1e22_per_cm3": 2.12, "Hall_density_per_atom": 0.259, "Hall_mobility_for_each_nm_of_path_cm2_V_s": 1.79}, "HSE06": {"sign": "as of electrons", "Hall_density_1e22_per_cm3": 2.12, "Hall_density_per_atom": 0.259, "Hall_mobility_for_each_nm_of_path_cm2_V_s": 1.77}, "r²SCAN with spin–orbit coupling": {"sign": "as of electrons", "Hall_density_1e22_per_cm3": 2.21, "Hall_density_per_atom": 0.27, "Hall_mobility_for_each_nm_of_path_cm2_V_s": 1.71}}, "by_band_in_r²SCAN_for_equal_paths": {"about": "The bands near the Fermi level, upwards in energy, but for those with next to no part. Two that a screw axis sticks together on a face of the zone count as one.", "bands": [{"percent_of_the_conductivity": 43.7, "part_of_the_mean_Hall_coefficient_1e-10_m3_C": 4.71}, {"percent_of_the_conductivity": 56.3, "part_of_the_mean_Hall_coefficient_1e-10_m3_C": -7.48}]}, "magnetoresistance": {"about": "The rise of the resistivity in a field, in % and to no finer than 0.001, for equal paths. It depends only on the field times the path. A mean is over fields and currents along x, y and z. These values have no lab check.", "transverse_mean": {"r²SCAN": {"100 T nm": 2.2, "1000 T nm": 70.0}, "PBEsol": {"100 T nm": 2.2, "1000 T nm": 67.0}, "LAK": {"100 T nm": 2.2, "1000 T nm": 71.0}, "HSE06": {"100 T nm": 2.2, "1000 T nm": 69.0}, "r²SCAN with spin–orbit coupling": {"100 T nm": 2.1, "1000 T nm": 70.0}}, "longitudinal_mean": {"r²SCAN": {"100 T nm": 0.95, "1000 T nm": 20.0}, "PBEsol": {"100 T nm": 0.93, "1000 T nm": 19.0}, "LAK": {"100 T nm": 0.98, "1000 T nm": 20.0}, "HSE06": {"100 T nm": 0.96, "1000 T nm": 20.0}, "r²SCAN with spin–orbit coupling": {"100 T nm": 0.88, "1000 T nm": 20.0}}, "in_r²SCAN_at_100_T_nm": {"field along x": {"current along x": 0.83, "current along y": 2.0, "current along z": 2.9}, "field along y": {"current along x": 1.7, "current along y": 0.81, "current along z": 2.7}, "field along z": {"current along x": 1.7, "current along y": 2.4, "current along z": 1.2}}}, "Fermi_surface": {"r²SCAN": {"rho_lambda_1e-16_ohm_m2": {"xx": 14.4, "xz": 1.26, "yy": 16.0, "zx": 1.26, "zz": 19.8, "mean": 16.4}, "mean_speed_1e5_m_s": 4.67, "ballistic_conductance_1e15_S_m2": {"(001)": 0.41, "(100)": 0.472, "(010)": 0.459, "(110)": 0.477, "(101)": 0.425, "(011)": 0.415, "(111)": 0.427}}, "PBEsol": {"rho_lambda_1e-16_ohm_m2": {"xx": 14.1, "xz": 1.37, "yy": 16.0, "zx": 1.37, "zz": 19.5, "mean": 16.2}, "mean_speed_1e5_m_s": 4.49, "ballistic_conductance_1e15_S_m2": {"(001)": 0.414, "(100)": 0.478, "(010)": 0.46, "(110)": 0.482, "(101)": 0.429, "(011)": 0.419, "(111)": 0.429}}, "LAK": {"rho_lambda_1e-16_ohm_m2": {"xx": 14.5, "xz": 1.2, "yy": 15.9, "zx": 1.2, "zz": 20.0, "mean": 16.5}, "mean_speed_1e5_m_s": 4.73, "ballistic_conductance_1e15_S_m2": {"(001)": 0.405, "(100)": 0.468, "(010)": 0.46, "(110)": 0.475, "(101)": 0.422, "(011)": 0.411, "(111)": 0.424}}, "HSE06": {"rho_lambda_1e-16_ohm_m2": {"xx": 14.7, "xz": 1.28, "yy": 15.9, "zx": 1.28, "zz": 20.3, "mean": 16.6}, "mean_speed_1e5_m_s": 5.48, "ballistic_conductance_1e15_S_m2": {"(001)": 0.401, "(100)": 0.463, "(010)": 0.458, "(110)": 0.47, "(101)": 0.417, "(011)": 0.408, "(111)": 0.419}}, "r²SCAN with spin–orbit coupling": {"rho_lambda_1e-16_ohm_m2": {"xx": 14.4, "xz": 1.23, "yy": 16.1, "zx": 1.23, "zz": 20.0, "mean": 16.5}, "mean_speed_1e5_m_s": 4.65, "ballistic_conductance_1e15_S_m2": {"(001)": 0.406, "(100)": 0.47, "(010)": 0.456, "(110)": 0.475, "(101)": 0.422, "(011)": 0.411, "(111)": 0.424}}}, "at_0_K": {"Hall_coefficient_1e-10_m3_C": {"r²SCAN": {"equal_mean_free_paths": {"xx": -3.01, "xz": 0.017, "yy": -3.93, "zx": -0.004, "zz": -3.27, "mean": -3.4}, "equal_relaxation_times": {"xx": -1.26, "xz": -0.267, "yy": -1.84, "zx": -0.272, "zz": -2.52, "mean": -1.87}}}, "largest_change_of_a_component_with_finer_meshes_and_sheets_in_r²SCAN": {"equal_mean_free_paths": {"1e-10_m3_C": 0.005, "percent_of_the_largest_component": 0.1}, "equal_relaxation_times": {"1e-10_m3_C": 0.004, "percent_of_the_largest_component": 0.1}}}, "copper_calculated_likewise": {"Hall_coefficient_at_295_K_1e-10_m3_C": {"with_the_phonons'_scattering": {"r²SCAN": -0.399, "PBEsol": -0.389, "RPBE": -0.477}, "equal_mean_free_paths": {"r²SCAN": -0.357, "PBEsol": -0.358, "LAK": -0.35, "HSE06": -0.375}, "equal_relaxation_times": {"r²SCAN": -0.452, "PBEsol": -0.453, "LAK": -0.444, "HSE06": -0.472}}, "transverse_magnetoresistance_at_100_T_nm_percent": {"r²SCAN": 0.027, "PBEsol": 0.027, "LAK": 0.027, "HSE06": 0.028}}, "structure_in_r²SCAN": {"conventional_cell": {"lengths_A": [5.4908, 9.4925, 5.4802], "angles_deg": [90.0, 109.69, 90.0]}, "primitive_vectors_A": [[2.7454, -4.7462, 0.0], [2.7454, 4.7462, 0.0], [-1.8464, 0.0, 5.1598]], "fractional_sites": [["Nb", 0.2356, 0.2356, 0.7646], ["Nb", 0.7644, 0.7644, 0.2354], ["Nb", 0.0637, 0.4169, 0.2466], ["Nb", 0.5831, 0.9363, 0.7534], ["Nb", 0.9363, 0.5831, 0.7534], ["Nb", 0.4169, 0.0637, 0.2466], ["C", 0.0, 0.0, 0.0], ["C", 0.6669, 0.3331, 0.0], ["C", 0.3331, 0.6669, 0.0], ["C", 0.8352, 0.1648, 0.5], ["C", 0.1648, 0.8352, 0.5]]}, "notes_on_the_results": {"doubts": ["In HSE06 the program warned of a possible lower state, with a gap or unpaired spins, though true metals can get that warning too. None was searched for.", "In r²SCAN its bands' parts of the mean Hall coefficient for equal paths nearly cancel, so unequal scattering could change even its sign."]}, "run_times": ["r²SCAN relaxation of the crystal, with a search for lower electronic states, in our DFT code (11 atoms): 219 s on 32 vCPUs (AMD EPYC).", "r²SCAN Fermi sheets at 295 K, with their orbits in a magnetic field, in our DFT code (11 atoms): 232 s on 16 vCPUs (AMD EPYC).", "r²SCAN Fermi sheets at 0 K, with their orbits in a magnetic field, in our DFT code, 2 runs (11 atoms): 68 to 122 s each on 16 vCPUs (AMD EPYC 9755, Intel Xeon).", "PBEsol Fermi sheets at 295 K, with their orbits in a magnetic field, in our DFT code (11 atoms): 409 s on 16 vCPUs (AMD EPYC 9755).", "LAK Fermi sheets at 295 K, with their orbits in a magnetic field, in our DFT code (11 atoms): 363 s on 16 vCPUs (AMD EPYC 9755).", "HSE06 Fermi sheets at 295 K, with their orbits in a magnetic field, in our DFT code (11 atoms): 272 s on 16 vCPUs (AMD EPYC 9R45).", "r²SCAN with spin–orbit coupling Fermi sheets at 295 K, with their orbits in a magnetic field, in our DFT code (11 atoms): 489 s on 16 vCPUs (AMD EPYC 9755)."]}